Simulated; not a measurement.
{"formula": "AgBiSnTe3", "space_group": "P2_1/m", "property": "Bader charges", "method": {"name": "r²SCAN+rVV10, with Bader's analysis of the density", "program": "our DFT code", "known_error": "In our tests on over 100 crystals, our DFT code's and VASP's mean charges of an element differed by 0.01 e in the median, and by about 0.3 e at most, in perchlorates, where our DFT code's match a calculation with all the electrons."}, "notes": ["Sites are numbered by element in the order of the structure's list, and are given only where an element's atoms differ by 0.05 e or more.", "A Bader charge is not an oxidation state: in a salt it's usually smaller, and in an alloy it also counts how the atoms share the space.", "Our own script averages the atoms' charges, and gives any maximum of the density on a bond between two like atoms of a non-metal or metalloid to those atoms.", "The values leave out spin–orbit coupling.", "The remaining notes are on the crystal's structure and ground state.", "The ground state's two gaps alone don't show whether spin–orbit coupling has inverted the bands.", "r²SCAN+rVV10 puts Cu's and Ag's filled d levels too high, so such a compound's gap is typically 0.6 to 1.1 eV too narrow, and can close.", "With spin–orbit coupling a gap in r²SCAN+rVV10 is usually too narrow, unless the bands are inverted, so it needn't be nearer the real one than the gap without."], "structure": {"cell": {"a": 8.696, "b": 4.34, "c": 9.998, "beta": 101.58}, "sites": [["Ag", "2e", 0.0698, 0.25, 0.0822], ["Bi", "2e", 0.6797, 0.25, 0.6425], ["Sn", "2e", 0.1999, 0.25, 0.7872], ["Te", "2e", 0.0738, 0.25, 0.3644], ["Te", "2e", 0.5838, 0.25, 0.3352], ["Te", "2e", 0.729, 0.25, 0.9814]], "relaxed_in": "r²SCAN+rVV10", "starting_structure": "a calculated one from the Alexandria database"}, "values": {"mean_charges_e": {"Ag": 0.09, "Bi": 0.78, "Sn": 0.74, "Te": -0.54}, "charges_of_unlike_sites_e": {"Te1": -0.52, "Te2": -0.58, "Te3": -0.51}, "mean_basin_volumes_Å3": {"Ag": 20.1, "Bi": 26.4, "Sn": 26.2, "Te": 37.4}}, "ground_state": {"method": "r²SCAN+rVV10", "program": "our DFT code", "energy_above_hull_meV_per_atom": 58, "magnetic_order": "none"}, "run_times": {"this_property": ["Our DFT code, r²SCAN+rVV10 single point with Bader charges (12 atoms, 100 k-points): 18 s on 16 vCPUs (AMD EPYC)."]}}